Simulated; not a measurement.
{"formula": "Cu2InGaO4", "space_group": "P-3m1", "property": "point defect", "of": {"defect": "Mg on In's site"}, "method": {"name": "HSE06 supercell at one k-point, with the atoms held where r²SCAN left them after a search in PBEsol, and corrected for its size", "program": "VASP 6.6.1, with our DFT code for the band gap and the permittivities, and pydefect 0.10.1 for the correction", "known_error": "Only two deep acceptors' levels were checked, which were 0.06 and 0.13 eV deeper than measured; it binds localised holes less deeply than our study in r²SCAN, by up to 2 eV in the widest gaps."}, "notes": ["Charges from +1 to −1 were calculated, in a supercell of 96 atoms whose images lie 10.9 Å apart. There, at one mean-value k-point, away from Γ, VASP relaxed eight defect structures with PBEsol, and then, with r²SCAN, the best at each charge that the defect held. A relaxation stops, often at its first step in the second functional, once it is predicted to gain under 4 meV more in the first or 8 meV in the second, and that gain is counted. One that runs out of steps may have up to 50 meV left. The size correction (after Kumagai and Oba) uses a static permittivity of 6.7 to 11.0 by axis.", "Only the nearest neighbours are listed, so longer bonds may be left out.", "The remaining notes are on the crystal's structure and ground state.", "r²SCAN binds monovalent Cu in oxides too weakly against divalent Cu and the metal, by about 0.1 eV for each Cu atom in our test against measurement. So it makes Cu₂O unstable against CuO and Cu, though the real one is stable.", "r²SCAN puts Cu's and Ag's filled d levels too high, so such a compound's gap is typically 0.8 to 1.5 eV too narrow, and can close."], "caution": "Some of these results are doubtful; see the notes after them.", "structure": {"cell": {"a": 3.132, "c": 11.548}, "sites": [["Cu", "2d", "1/3", "2/3", 0.2584], ["In", "1a", 0, 0, 0], ["Ga", "1b", 0, 0, 0.5], ["O", "2d", "1/3", "2/3", 0.0992], ["O", "2d", "1/3", "2/3", 0.4177]], "relaxed_in": "r²SCAN", "starting_structure": "a calculated one from the Open Quantum Materials Database"}, "values": {"host_band_gap_eV": 1.86, "stable_charges": [0, -1], "further_charges_may_be_stable": true, "transition_levels": [{"charges": "0/-1", "above_valence_band_eV": null, "below_conduction_band_eV": null}]}, "ground_state": {"method": "r²SCAN", "program": "our DFT code", "energy_above_hull_meV_per_atom": 66, "magnetic_order": "none"}, "notes_on_the_results": {"notes": ["VASP then ran HSE06 on two of the defect's structures and on the perfect cell, with the atoms held. Those are the states that were stable in r²SCAN or might become so, and the hybrid hasn't tested any other charge. The valence-band top is the perfect cell's highest level, moved by r²SCAN's step from its k-point to the true top, and the gap of 1.9 eV is HSE06's by our DFT code.", "A carrier is widely spread in the hybrid. In so small a cell its exchange with itself and the size correction then make its level too deep, so that isn't settled. In our tests such acceptors came out 0.15 to 0.35 eV deeper than measured.", "As the Fermi level rises through the gap, the defect's charge goes from 0 to −1. (0/−1) isn't settled, and came out 0.43 eV above the valence-band top and 1.43 eV below the conduction-band bottom. No positive state was found to be stable in the gap (but no starting structure put a second hole into the first one's distortion).", "Counting from the valence-band top, the study from r²SCAN's energies, in the same gap, has (0/−1) at 0.50 eV. That study's energy at a charge of 0 isn't plain r²SCAN's, whose self-interaction tends to spread a carrier. The trapped hole's energy is taken from its orbital, as calculated in the same structure without that carrier.", "At a charge of −1, it has 6 O at 2.06 Å, where In had 6 O at 2.14 Å. At a charge of 0, with one unpaired electron and 54% of the atoms' spin on two Cu, it has 6 O at 2.06 Å, where In had 6 O at 2.14 Å.", "At a charge of 0 a carrier has a wide orbital, which in so small a cell gains up to 0.11 eV too much by exchange with itself, so it may be bound that much less. With self-interaction taken out, the study in r²SCAN traps a hole 0.50 eV from the valence-band top, at a charge of 0. Methods can differ by half an eV or more on such a carrier, even on one structure."]}, "run_times": {"this_property": ["Our DFT code, r²SCAN single point (8 atoms, 144 k-points): 7 s on 4 vCPUs (Intel Xeon Platinum 8488C).", "Our DFT code, HSE06 single point with band energies (8 atoms, 225 k-points, bands at 3 k-points): 48 s on 16 vCPUs (AMD EPYC).", "Our DFT code, r²SCAN single point with band energies (8 atoms, 225 k-points, bands at 4 k-points): 7 s on 4 vCPUs (AMD EPYC).", "Our DFT code, r²SCAN DFPT Γ-point phonons, permittivity and Born charges with their ground state (8 atoms, 225 k-points, further k-points of its own for the field's response): 33 s on 16 vCPUs (AMD EPYC).", "pydefect, finite-size charge corrections, 14 runs: 2 to 4 s each on 4 vCPUs, summing to 39 s.", "Its runs, timed or not, include those on the perfect crystal, and the semilocal search for the defect's structures."]}}